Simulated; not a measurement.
{"step": "SiH3N(CH3)2* → SiH2N(CH3)2* + H*", "face": "CoSi₂(110)", "about": "Part of a network of reactions for the thermal atomic layer deposition of CoSi2 on itself. The slab was cut from the crystal at rev-vdW-DF2's lattice (a = 5.349 Å), and is 7.6 Å thick, with its lowest 60% of atoms held and Co and Si outermost. In rev-vdW-DF2 its surface energy is 16% above that of the lowest face that was tried, (111), at chemical potentials midway between those of the film's equilibria with its two neighbouring solids. In rev-vdW-DF2's tests of this slab with Cl, CO and an adatom, a finer k-mesh than the energies' moved an energy of adsorption by up to 0.03 eV (1.8%), a wider cell (where the site was the same) by 0.02 eV (1.3%), and more held layers by 0.03 eV (1.8%), where the percentages are of those energies' mean size.", "method": "Plane-wave PAW DFT in our DFT code. rev-vdW-DF2 made the structures and vibrations, from starts that learned potentials proposed, and r²SCAN+rVV10, optB88-vdW and RPBE are single points on those structures. optB88-vdW is close kin to rev-vdW-DF2, so their agreement shows little, and RPBE has no dispersion, so it binds large fragments too weakly. A star marks what is adsorbed. Each fragment is alone in its cell on a clean face, where a film that grows is crowded and rough. Energies are electronic, with no zero-point energy unless they say so. The slab is Co30Si60, with its lowest 54 atoms held, in a cell of 1.21 nm² by 25 Å, with a dipole correction. Its k-mesh is 2×2 shifted for structures and 3×3 shifted for energies, which are extrapolated from a Gaussian smearing of 0.2 eV. Each energy had a search for lower electronic states. rev-vdW-DF2's also tested for a magnet, and the other methods have spin only where it found one. Wavenumbers are with the slab held still, so by the reduced mass the stretch of a bond to one of its atoms is too low, by up to about half where that atom is much the lighter. Reactants and products are each at their lowest found, and apart, from runs that aren't among those timed here. For a metal complex that any cycle doses, a whole silane, H2, O2, O3 and N2O, that is only among the forms in which it lands from the gas. Free molecules and solids were relaxed in rev-vdW-DF2 too, in cells and meshes of their own, and each method has one cutoff for them and the slab. Atoms count as bonded within 1.22 times the sum of their covalent radii plus 0.1 Å, and hollows of different stacking aren't told apart.", "search": "The learned potential PET-MAD began 18 scans and 40 guesses with the bonds half made, and refined the lowest, which it also tried at 24 other places. Another learned potential climbed from 32 copies of the lowest tops. DFT tried 3 of the lowest paths, and a lower one may exist. Moves between sites and conformers are taken to be faster than the step. One calculator jumped between all these structures, which is the likely cause of any warning on its trajectory's energy.", "known_errors": ["Against 15 barriers of small molecules on Ru, Rh, Ir and NiAl, derived from measurements (three are those of functionals that match molecular beams, one of them RPBE), the mean absolute error was 0.41 eV (46% of the mean size) in rev-vdW-DF2, 0.50 (55%) in r²SCAN+rVV10, 0.35 (39%) in optB88-vdW and 0.16 (18%) in RPBE. On average rev-vdW-DF2 put the 7 from the gas 0.56 eV (77%) too low, the 5 splittings on the surface 0.29 eV (31%) too low and the 3 recombinations 0.28 eV (22%) too high. In rev-vdW-DF2, 29 differences between them of over 0.2 eV (0.87 on average) were 58% off, and 86% had the right sign. So rev-vdW-DF2 missed our pass mark (0.2 eV and 25%, with differences under 50% off and 85% right in sign). RPBE met it. Trends between faces are barely tested. No measured case had a halogen, a precursor or a large ligand, or was on Mo or a silicide.", "A random 162 steps were searched again on PET-MAD alone, about three times as hard and from another seed. In rev-vdW-DF2 its top was over 0.1 eV lower (about 14% of a typical barrier) in 24, and that much higher in 11. Only 10 of the lower ones were converged saddles that lead to the products, and those were at most 0.5 eV lower.", "As a test of the program alone, VASP made r²SCAN+rVV10 single points on the same structures for 1099 steps of smaller fragments without spin. Its barriers differed from our DFT code's by a mean 0.004 eV (0.6% of their mean size), and by at most 0.03."], "outcome": "The top is a saddle that was converged on DFT's forces, with a negative curvature along its mode. DFT relaxations from its two sides gave the structures before and after it. Those could stop at 0.05 eV/Å, so either may be a shelf and no true minimum. It's the highest point of a path of several stages, not all of which DFT followed. The reactants are still whole on both sides of this saddle, so it only changes how they're bound. A further search went on from there towards the products, and its top lies 0.50 eV lower in rev-vdW-DF2.", "top_above_the_reactants_eV": {"rev-vdW-DF2": 0.11, "r²SCAN+rVV10": 0.19, "optB88-vdW": 0.08, "RPBE": 0.07, "range": "0.12 eV, 107% of their mean size (0.11 eV without RPBE)"}, "top_above_the_free_molecule_eV": {"rev-vdW-DF2": -0.82, "r²SCAN+rVV10": -0.9, "optB88-vdW": -0.89, "RPBE": 0.18, "range": "1.08 eV, 155% of their mean size (0.08 eV without RPBE)", "signs": "differ, but only by RPBE's"}, "reaction_energy_eV": {"rev-vdW-DF2": -0.78, "r²SCAN+rVV10": -0.95, "optB88-vdW": -0.68, "RPBE": -0.63, "range": "0.32 eV, 42% of their mean size (0.27 eV without RPBE)", "signs": "agree"}, "rates": {"about": "By transition-state theory, at kT/h over the highest in free energy of the top and the two sides, with no tunnelling, diffusion or count of equivalent paths. Where two fragments meet, a constant is per site, and is to be multiplied by both coverages. The adsorbate's atoms vibrate harmonically on a rigid slab, with imaginary modes and those under 50 cm⁻¹ raised to that, which understates the entropy of what is loosely bound.", "°C": [200, 300, 400], "forward": {"rev-vdW-DF2_zero_point_change_to_the_top_eV": -0.02, "rev-vdW-DF2_prefactor_over_the_top_at_300_°C_per_s": "1.2e+12", "log10_rate_constant_per_s": {"rev-vdW-DF2": [11.1, 11.3, 11.4], "r²SCAN+rVV10": [10.2, 10.5, 10.8], "optB88-vdW": [11.4, 11.5, 11.6], "RPBE": [11.6, 11.7, 11.7], "range": [1.4, 1.2, 0.9], "range_without_RPBE": [1.2, 1.0, 0.8]}}, "backward": {"rev-vdW-DF2_zero_point_change_to_the_top_eV": 0.01, "rev-vdW-DF2_prefactor_over_the_top_at_300_°C_per_s": "7.0e+12", "log10_rate_constant_per_s": {"rev-vdW-DF2": [3.2, 4.9, 6.1], "r²SCAN+rVV10": [0.5, 2.6, 4.2], "optB88-vdW": [4.6, 6.1, 7.1], "RPBE": [5.2, 6.6, 7.5], "range": [4.7, 4.0, 3.3], "range_without_RPBE": [4.1, 3.5, 2.9]}}, "from_the_gas": {"about": "Of an ideal gas that is trapped at every collision, and then either leaves or takes this step, on 15 sites a nm².", "collisions_per_site_and_s_at_10_Pa": [9300.0, 8500.0, 7800.0], "log10_chance_per_collision": {"rev-vdW-DF2": [0.0, -0.1, -0.4], "r²SCAN+rVV10": [0.0, 0.0, -0.1], "optB88-vdW": [0.0, 0.0, -0.1], "RPBE": [-8.5, -8.0, -7.6], "range": [8.5, 8.0, 7.5], "range_without_RPBE": [0.0, 0.1, 0.3]}}}, "in_rev-vdW-DF2": {"apart": {"SiH3N(CH3)2*": "N to 1 Co", "SiH2N(CH3)2*": "N to 1 Si; Si to 1 Co and 1 Si", "H*": "H to 1 Co and 1 Si"}, "along_the_path": {"before": {"eV_against_the_top_on_the_structures_mesh": -0.09, "parting_Si10–H12_Å": 1.49, "bonded": "N to 1 Co"}, "top": {"eV_against_the_top_on_the_structures_mesh": 0.0, "parting_Si10–H12_Å": 1.52, "bonded": "N to 1 Co"}, "after": {"eV_against_the_top_on_the_structures_mesh": -0.5, "parting_Si10–H12_Å": 1.86, "bonded": "N to 1 Co; Si to 1 Co and 2 Si; H to 1 Co"}}, "at_the_top": {"bonds_to_the_slab_Å": {"N5–Co(s)": [2.21]}, "own_bonds_Å": {"C1–N5": 1.49, "N5–C6": 1.49, "N5–Si10": 1.82, "Si10–H11": 1.48, "Si10–H12": 1.52, "Si10–H13": 1.5}, "bader_charge_e": 0.06, "bader_charges_e": {"C1": 0.27, "N5": -1.33, "C6": 0.27, "Si10": 2.69}, "work_function_eV": {"clean": 5.09, "with_it": 4.25}, "d_band_centre_of_the_bonded_atoms_when_clean_eV": -1.17, "largest_move_of_a_slab_atom_Å": 0.26, "wavenumbers_cm-1": "37i 64 80 126 190 216 269 288 296 318 352 419 607 627 672 830 878 891 924 993 1080 1093 1140 1200 1385 1409 1421 1431 1439 1450 1922 2114 2202 2890 2904 2977 2980 3008 3028", "structure_Å": "C1 0.00 0.00 2.95; H2 -0.05 0.07 4.05; H3 -0.91 0.45 2.52; H4 0.03 -1.06 2.65; N5 1.22 0.69 2.43; C6 2.40 0.08 3.10; H7 2.44 -0.99 2.86; H8 2.34 0.20 4.20; H9 3.33 0.55 2.72; Si10 1.17 2.44 2.93; H11 2.54 2.99 2.86; H12 0.18 3.26 2.12; H13 0.69 2.41 4.35; Co(s) 1.39 0.45 0.23"}}, "notes": ["SiH3N(CH3)2* is taken as it lands from the gas, with no full bond from its Si to the slab. A form with one may be much lower, and may be the one in which it lands on another face.", "In RPBE the reactant lies above the free molecule at this structure, so that method's rates here mean little."], "doubts": ["Some of these results are doubtful; see the notes after them."], "notes_on_the_results": {"doubts": ["On PET-MAD the molecule broke as it landed in 74 of 112 tries, so it probably also has a faster way to split than this one."]}, "run_times": ["a search for a fragment's poses with the learned potential PET-MAD (103 atoms): 1,052 s on 16 vCPUs (Intel Xeon).", "a search for a step's saddles with the learned potential PET-MAD, 2 runs (103 atoms): 1,916 to 2,188 s each on 16 vCPUs (Intel Xeon).", "rev-vdW-DF2 search for a saddle and its ends in our DFT code, with the learned potential PET-MAD choosing the steps, 3 runs (103 atoms): 560 to 937 s each on 16 vCPUs (AMD EPYC, Intel Xeon).", "rev-vdW-DF2 relaxation of a slab in our DFT code (90 atoms): 25 s on 16 vCPUs (AMD EPYC).", "rev-vdW-DF2 single point on a slab in our DFT code, with a search for lower electronic states, 3 runs (90 to 103 atoms): 59 to 470 s each on 16 vCPUs (AMD EPYC, Intel Xeon).", "r²SCAN+rVV10 single point on a slab in our DFT code, with a search for lower electronic states, 2 runs (90 to 103 atoms): 115 to 132 s each on 16 vCPUs (AMD EPYC).", "optB88-vdW single point on a slab in our DFT code, with a search for lower electronic states, 2 runs (90 to 103 atoms): 50 to 154 s each on 16 vCPUs (AMD EPYC, Intel Xeon).", "RPBE single point on a slab in our DFT code, with a search for lower electronic states, 2 runs (90 to 103 atoms): 38 to 63 s each on 16 vCPUs (AMD EPYC, Intel Xeon).", "searches for saddles and their ends with a learned potential, and not DFT (103 atoms): 16 s on one shared H100.", "rev-vdW-DF2 force constants of an adsorbate by finite differences in our DFT code, 3 runs (103 atoms): 337 to 990 s each on 16 vCPUs (AMD EPYC, Intel Xeon)."]}